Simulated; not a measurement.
{"title": "SiH₂Cl₂(g) → SiHCl₂* + H*, at facing atoms of two dimer rows (bare Si and bare Si) on Si(001)-2×1", "sort": "dissociative adsorption", "process": "epitaxy on Si from the vapour, or its doping, pretreatment or contamination", "equation": "SiH₂Cl₂(g) → SiHCl₂* + H*", "surface": "Si(001)-2×1: rows of dimers, eight to a cell. It is clean. The site is facing atoms of two dimer rows (Si and Si), which are bare. In the equation, * marks a group on the surface.", "molecules": ["dichlorosilane"], "series": [{"series": "dissociative adsorption, as the site changes (reaction: SiH₂Cl₂(g) → SiHCl₂* + H*; crystal: Si; face: (001)-2×1; cover of the other sites: none)", "what_changes": "the site", "here": "at facing atoms of two dimer rows (bare Si and bare Si)"}, {"series": "dissociative adsorption, as the reaction changes (crystal: Si; face: (001)-2×1; cover of the other sites: none; at facing atoms of two dimer rows (bare Si and bare Si))", "what_changes": "the reaction", "here": "SiH₂Cl₂(g) → SiHCl₂* + H*"}], "method": {"slab": "The slab has 7 atomic layers, and was built at the bulk's r²SCAN+rVV10 lattice constants. Its lowest two layers are held, as is the underside's ending of H. The top's reconstruction and cover were chosen, and weren't tested against others. For this record DFT relaxed all but the 64 held atoms of the slab's 144 (Si₁₁₂H₃₂), in a periodic cell of 15.37 by 15.37 Å at 90° (2.36 nm²) that is 25 Å high.", "dft": "Plane-wave PAW DFT in our DFT code, with a cutoff of 510 eV (around which the plane waves fade out), the single k-point (0.25, 0.25), Gaussian smearing of 0.02 eV and a dipole correction. Each gas is one molecule in a box, at the same cutoff. Structures were converged on r²SCAN+rVV10's own forces, to 0.03 eV/Å unless a doubt says otherwise, by our optimiser, in which a learned potential only chooses the next point. Each energy is then a single point with a search for lower electronic states, magnetic ones included. The values in HSE06-D3(BJ), rev-vdW-DF2 and RPBE are such single points on r²SCAN+rVV10's structures, and not those methods' own minima or saddles. RPBE has no dispersion term, so can put a state that dispersion binds, as it does a large adsorbed molecule, far too high.", "search": "Paths were searched with the potential PET-MAD (PET-MAD-S 1.6, learned from r²SCAN without spin), with D3(BJ) added. From 2 choices of reacting atoms it relaxed 112 poses with the bonds half made, tried to climb from 16 of them to saddles, and drove the bonds from 10 other starts, and found 6 paths, repeats included. One of the lowest paths was then tried in DFT. Each saddle has a negative curvature in DFT, and was followed down on both sides. A lower path, or another reaction altogether, may exist. Any barrier between the gas and the path's start wasn't searched for in DFT.", "zero_point_terms": "They are harmonic, from the vibrations of 13 atoms at and around the reacting bonds, with all the others held. Each is for r²SCAN+rVV10's own states, and needn't suit a method whose value is between others.", "warnings": "The optimiser's points go through the program's interface for dynamics, which can warn of a trajectory's energy whenever the search jumps to an unrelated structure. A real change of electronic state at a given structure shows against its single point, and is then listed as a doubt."}, "known_errors": ["This sort of step missed our check against measurements. Against 3 measured activation energies of hydrides' and HCl's sticking on Si(001) and Ge(001), with zero-point terms added and the lowest of our mechanisms for each, r²SCAN+rVV10 was off by 0.33 eV on average (98% of their mean size), and too low in each. On the same structures the error was 0.26 eV (77%) in HSE06-D3(BJ), 0.21 eV (62%) in rev-vdW-DF2, 0.19 eV (57%) in RPBE. An apparent activation energy of sticking is only a rough measure of the saddle's energy from the gas.", "In 94 random steps of this kind, a second search with two to four times the tries found a path more than 0.1 eV lower, or one with no barrier, in 6, where barriers averaged 1.0 eV. Six slower ones hadn't ended, and neither search can find a mechanism that wasn't among its routes.", "On our structures, mostly of non-metals, VASP's single points repeated 133 of r²SCAN+rVV10's barriers to 0.008 eV on average (1% of their mean size), and 159 reaction energies to 0.012 eV (1%). A finer k-mesh moved such values by under 0.01 eV on average (under 1%), and by 0.17 eV at most.", "Energies are electronic ones, extrapolated to no smearing, with no zero-point, thermal or entropy terms and no spin–orbit coupling. They hold for this slab and coverage, and the slab's size wasn't varied for this case."], "doubts": ["Some of these results are doubtful; see the notes after them."], "reacting_bonds": {"site_and_mechanism": "SiHCl₂ goes to a surface Si atom and H to the other", "bonds_to_form": ["Si145–Si11", "H148–Si10"], "bonds_to_break": ["Si145–H148"]}, "outcome": "One saddle was found on the path.", "values": [{"quantity": "barrier", "definition": "The energy of the saddle less that of the path's start.", "eV": {"r²SCAN+rVV10": 0.07, "HSE06-D3(BJ)": 0.05, "rev-vdW-DF2": 0.07, "RPBE": 0.18}, "agreement": "The slab's 3 methods with dispersion span 0.02 eV.", "zero_point_term_to_add_eV": {"r²SCAN+rVV10": -0.01}}, {"quantity": "saddle's energy from the gas", "definition": "The energy of the saddle less that of the reactants apart. It's negative where the saddle lies below the gas's level.", "eV": {"r²SCAN+rVV10": -0.33, "HSE06-D3(BJ)": -0.57, "rev-vdW-DF2": -0.29, "RPBE": 0.6}, "agreement": "The slab's 3 methods with dispersion agree on the sign, and span 0.28 eV, or 85% of r²SCAN+rVV10's value. RPBE, without dispersion, has the opposite sign to r²SCAN+rVV10.", "zero_point_term_to_add_eV": {"r²SCAN+rVV10": -0.01}}, {"quantity": "reverse barrier", "definition": "The energy of the saddle less that of the path's end.", "eV": {"r²SCAN+rVV10": 1.86, "HSE06-D3(BJ)": 1.68, "rev-vdW-DF2": 1.49, "RPBE": 1.85}, "agreement": "The slab's 3 methods with dispersion span 0.37 eV, or 20% of r²SCAN+rVV10's value.", "zero_point_term_to_add_eV": {"r²SCAN+rVV10": -0.03}}, {"quantity": "largest rise", "definition": "Each method's own largest rise from one state to a later one, between the reactants and the products, among the states that it calculated. In r²SCAN+rVV10 it's from the path's start to the saddle.", "eV": {"r²SCAN+rVV10": 0.07, "HSE06-D3(BJ)": 0.05, "rev-vdW-DF2": 0.07, "RPBE": 0.6}, "agreement": "The slab's 3 methods with dispersion span 0.02 eV.", "zero_point_term_to_add_eV": {"r²SCAN+rVV10": -0.01}}, {"quantity": "adsorption energy", "definition": "The energy of the path's start less that of the reactants apart. It's negative where the gas binds, before it reacts. Only places near the reacting sites were searched.", "eV": {"r²SCAN+rVV10": -0.4, "HSE06-D3(BJ)": -0.62, "rev-vdW-DF2": -0.36, "RPBE": 0.42}, "agreement": "The slab's 3 methods with dispersion agree on the sign, and span 0.26 eV, or 65% of r²SCAN+rVV10's value. RPBE, without dispersion, has the opposite sign to r²SCAN+rVV10.", "zero_point_term_to_add_eV": {"r²SCAN+rVV10": 0.01}}, {"quantity": "reaction energy", "definition": "The energy of the path's end less that of the reactants apart. It's negative where the step releases energy. The product is the minimum in which this path ends, relaxed again from a start with unpaired spins, and may not be the lowest.", "eV": {"r²SCAN+rVV10": -2.19, "HSE06-D3(BJ)": -2.25, "rev-vdW-DF2": -1.78, "RPBE": -1.24}, "agreement": "The slab's 3 methods with dispersion agree on the sign, and span 0.47 eV, or 21% of r²SCAN+rVV10's value. RPBE, without dispersion, has the same sign as r²SCAN+rVV10.", "zero_point_term_to_add_eV": {"r²SCAN+rVV10": 0.02}}], "rate_constants": {"about": "log₁₀ of rates in s⁻¹ over one saddle at one site, by harmonic transition-state theory. Each takes its method's energies, and r²SCAN+rVV10's quantum vibrations of the atoms that the zero-point terms cover, with those under 50 cm⁻¹ raised to that. The spread is that of the methods with dispersion. It isn't the whole error, since tunnelling, other paths, anharmonic motion and the other atoms' entropy are left out. None is given where a barrier is too low for the theory, or from a molecule that the method binds by under 3kT. They haven't been checked against measurements, and aren't rates of growth or etching.", "tables": [{"of": "From the gas over the saddle. It's for a free site and an ideal gas at 1 Torr, and holds while adsorbed molecules mostly desorb again. None is given where they would mostly fill the site.", "rates": [{"celsius": 400, "log10_per_second": {"r²SCAN+rVV10": 3.0, "HSE06-D3(BJ)": null, "rev-vdW-DF2": 2.7, "RPBE": -4.0}}, {"celsius": 600, "log10_per_second": {"r²SCAN+rVV10": 2.6, "HSE06-D3(BJ)": 4.0, "rev-vdW-DF2": 2.3, "RPBE": -2.8}, "spread_in_decades": 1.7}, {"celsius": 800, "log10_per_second": {"r²SCAN+rVV10": 2.4, "HSE06-D3(BJ)": 3.5, "rev-vdW-DF2": 2.2, "RPBE": -2.0}, "spread_in_decades": 1.3}, {"celsius": 1000, "log10_per_second": {"r²SCAN+rVV10": 2.2, "HSE06-D3(BJ)": 3.2, "rev-vdW-DF2": 2.1, "RPBE": -1.4}, "spread_in_decades": 1.1}]}, {"of": "From the path's start over the saddle. The molecule can desorb instead, so this doesn't rank gases by how readily they react.", "rates": [{"celsius": 400, "log10_per_second": {"r²SCAN+rVV10": 11.6, "HSE06-D3(BJ)": 11.7, "rev-vdW-DF2": 11.5, "RPBE": null}, "spread_in_decades": 0.2}, {"celsius": 600, "log10_per_second": {"r²SCAN+rVV10": 11.7, "HSE06-D3(BJ)": 11.8, "rev-vdW-DF2": 11.6, "RPBE": null}, "spread_in_decades": 0.2}, {"celsius": 800, "log10_per_second": {"r²SCAN+rVV10": 11.7, "HSE06-D3(BJ)": 11.8, "rev-vdW-DF2": 11.7, "RPBE": null}, "spread_in_decades": 0.1}, {"celsius": 1000, "log10_per_second": {"r²SCAN+rVV10": 11.8, "HSE06-D3(BJ)": 11.8, "rev-vdW-DF2": 11.7, "RPBE": null}, "spread_in_decades": 0.1}]}, {"of": "Backwards from the path's end over the saddle.", "rates": [{"celsius": 400, "log10_per_second": {"r²SCAN+rVV10": -1.1, "HSE06-D3(BJ)": 0.2, "rev-vdW-DF2": 1.7, "RPBE": -1.0}, "spread_in_decades": 2.8}, {"celsius": 600, "log10_per_second": {"r²SCAN+rVV10": 2.1, "HSE06-D3(BJ)": 3.1, "rev-vdW-DF2": 4.2, "RPBE": 2.1}, "spread_in_decades": 2.1}, {"celsius": 800, "log10_per_second": {"r²SCAN+rVV10": 4.0, "HSE06-D3(BJ)": 4.9, "rev-vdW-DF2": 5.8, "RPBE": 4.1}, "spread_in_decades": 1.8}, {"celsius": 1000, "log10_per_second": {"r²SCAN+rVV10": 5.4, "HSE06-D3(BJ)": 6.1, "rev-vdW-DF2": 6.8, "RPBE": 5.4}, "spread_in_decades": 1.4}]}]}, "notes": ["HSE06-D3(BJ)'s values are less sure, since the program warned of the surface before the step, the path's start, the saddle and the path's end (dispersion reference change)."], "states": {"about": "All of these are r²SCAN+rVV10's, unless a key names another method. An atom's number is its place in the cell, and a bonded neighbour is any atom within about 1.3 times the sum of the covalent radii, which at a saddle can be a mere contact. Energies count from the surface before the step, with any arriving gas far away. An imaginary wavenumber is from DFT's curvature along a direction that the optimiser's model gave, so its size is a lower limit. Stiff vibrations are the harmonic ones above 1300 cm⁻¹, of the atoms around the reacting bonds alone. Bader's charges are left out where their basins were doubtful, and on a slab with covalent bonds between like atoms, where their signs can mislead. Löwdin's are on another scale, and are too positive by the electrons that their orbitals miss, as their mean shows. Atoms' moments are Hirshfeld's. A slab's gap and edges are those of the whole thin slab at its k-points, surface states and underside included, so they aren't the material's own. Those points omit Γ, so they can overstate even the slab's gap, and serve only to compare states. Where a molecule has no bound empty level, its LUMO is a state of its box. The dipole is the whole cell's, and is positive where its positive end is on top.", "in_order": [{"state": "the surface before the step", "is": "a minimum", "bonded_neighbours_Å": {"Si10": "Si22 2.33, Si26 2.33, Si9 2.34", "Si11": "Si12 2.34, Si23 2.39, Si27 2.39"}, "loewdin_charges_e": {"Si10": 0.24, "Si11": -0.12, "mean of all atoms": 0.04}, "gap_eV": {"r²SCAN+rVV10": 0.58, "HSE06-D3(BJ)": 0.96}, "band_edges_from_the_vacuum_eV": {"r²SCAN+rVV10": {"highest_filled": -5.34, "lowest_empty": -4.76}, "HSE06-D3(BJ)": {"highest_filled": -5.51, "lowest_empty": -4.55}}, "dipole_e_Å": -0.33}, {"state": "the arriving gas", "is": "a molecule of SiH₂Cl₂", "lengths_Å": {"Si145–H148": 1.47}, "stiff_vibrations_per_cm": [2268, 2280], "bonded_neighbours_Å": {"Si145": "H148 1.47, H149 1.47, Cl146 2.04, Cl147 2.04", "H148": "Si145 1.47"}, "loewdin_charges_e": {"Si145": 0.97, "H148": -0.08, "mean of all atoms": 0.07}, "homo_lumo_gap_eV": {"r²SCAN+rVV10": 7.38, "HSE06-D3(BJ)": 8.03}}, {"state": "the path's start", "is": "a minimum", "energy_eV": -0.4, "lengths_Å": {"Si145–Si11": 3.57, "H148–Si10": 1.86, "Si145–H148": 1.55}, "stiff_vibrations_per_cm": [1790, 2301], "bonded_neighbours_Å": {"Si10": "H148 1.86, Si26 2.36, Si22 2.36, Si9 2.38", "Si11": "Si12 2.33, Si27 2.39, Si23 2.39", "Si145": "H149 1.46, H148 1.55, Cl147 2.02, Cl146 2.02", "H148": "Si145 1.55, Si10 1.86"}, "loewdin_charges_e": {"Si10": 0.24, "Si11": -0.16, "Si145": 0.97, "H148": -0.08, "mean of all atoms": 0.04}, "gap_eV": {"r²SCAN+rVV10": 0.6, "HSE06-D3(BJ)": 0.98}, "dipole_e_Å": -0.19}, {"state": "the saddle", "is": "a saddle", "energy_eV": -0.33, "lengths_Å": {"Si145–Si11": 3.01, "H148–Si10": 1.74, "Si145–H148": 1.63}, "angles_deg": {"H148–Si145–Si11": 157, "Si145–H148–Si10": 123}, "imaginary_wavenumber_per_cm": 137, "stiff_vibrations_per_cm": [1472, 2258], "bonded_neighbours_Å": {"Si10": "H148 1.74, Si22 2.36, Si26 2.36, Si9 2.42", "Si11": "Si12 2.37, Si27 2.39, Si23 2.39", "Si145": "H149 1.47, H148 1.63, Cl147 2.02, Cl146 2.02", "H148": "Si145 1.63, Si10 1.74"}, "loewdin_charges_e": {"Si10": 0.25, "Si11": -0.15, "Si145": 0.93, "H148": -0.1, "mean of all atoms": 0.04}, "gap_eV": {"r²SCAN+rVV10": 0.54, "HSE06-D3(BJ)": 0.92}, "dipole_e_Å": -0.19}, {"state": "the path's end", "is": "a minimum", "energy_eV": -2.19, "lengths_Å": {"Si145–Si11": 2.32, "H148–Si10": 1.49, "Si145–H148": 4.05}, "stiff_vibrations_per_cm": [2163, 2224], "bonded_neighbours_Å": {"Si10": "H148 1.49, Si22 2.36, Si26 2.36, Si9 2.40", "Si11": "Si145 2.32, Si23 2.36, Si27 2.36, Si12 2.38", "Si145": "H149 1.48, Cl146 2.05, Cl147 2.05, Si11 2.32", "H148": "Si10 1.49"}, "loewdin_charges_e": {"Si10": 0.16, "Si11": 0.01, "Si145": 0.81, "H148": -0.04, "mean of all atoms": 0.04}, "moments_muB": {"cell": 0.0, "Si12": -0.57, "Si9": 0.57}, "gap_eV": {"r²SCAN+rVV10": 0.61, "HSE06-D3(BJ)": 0.95}, "dipole_e_Å": -0.38}]}, "structures": {"about": "Positions in Å of the reacting groups and the atoms that hold them, with the vacuum along +z. The slab is periodic in its plane, so two bonded atoms may be printed a cell apart. The minima and saddles are r²SCAN+rVV10's.", "the path's start": "Si9 0.56 7.69 15.32; Si10 2.86 7.69 14.67; Si11 8.39 7.69 15.25; Si12 10.60 7.69 14.52; Si22 3.71 5.67 13.78; Si23 7.80 5.87 13.81; Si26 3.71 9.70 13.78; Si27 7.80 9.50 13.81; Si145 5.09 7.69 16.61; Cl146 5.48 9.38 17.65; Cl147 5.48 6.01 17.66; H148 3.55 7.69 16.39; H149 5.74 7.68 15.30", "the saddle": "Si9 0.62 7.69 15.35; Si10 2.96 7.69 14.76; Si11 8.30 7.69 15.22; Si12 10.58 7.69 14.57; Si22 3.71 5.67 13.77; Si23 7.79 5.86 13.77; Si26 3.71 9.70 13.77; Si27 7.79 9.52 13.77; Si145 5.50 7.69 16.30; Cl146 5.75 9.41 17.33; Cl147 5.75 5.97 17.34; H148 3.87 7.69 16.24; H149 5.72 7.68 14.85", "the path's end": "Si9 0.81 7.69 14.94; Si10 3.21 7.69 14.97; Si11 8.48 7.69 14.94; Si12 10.87 7.69 14.89; Si22 3.73 5.70 13.80; Si23 7.79 5.78 13.74; Si26 3.73 9.67 13.80; Si27 7.79 9.59 13.74; Si145 7.67 7.68 17.12; Cl146 8.36 9.37 18.07; Cl147 8.36 6.00 18.07; H148 3.69 7.69 16.39; H149 6.19 7.69 17.24"}, "notes_on_the_results": {"doubts": ["A further relaxation, which began with an unpaired electron on each lone dangling bond, lowered the path's end by 0.34 eV in r²SCAN+rVV10, and the values use that form. The way to it wasn't calculated, and any other state with two such bonds may be too high by about as much."]}, "run_times": ["relaxations with the learned potential PET-MAD and D3(BJ) (144 atoms): 34 s on 8 vCPUs (AMD EPYC).", "r²SCAN+rVV10 relaxation in our DFT code, with the learned potential PET-MAD choosing the steps, 6 runs (144 to 151 atoms): 44 to 229 s each on 16 vCPUs (AMD EPYC, Intel Xeon).", "r²SCAN+rVV10 single point in our DFT code, with a search for lower electronic states, 8 runs (144 to 149 atoms): 110 to 327 s each on 16 vCPUs (AMD EPYC, Intel Xeon).", "search for the step's paths with the learned potential PET-MAD and D3(BJ) (149 atoms): 4,303 s on 16 vCPUs (AMD EPYC).", "r²SCAN+rVV10 relaxation of a molecule in our DFT code, with the learned potential PET-MAD choosing the steps (5 atoms): 17 s on 8 vCPUs (AMD EPYC).", "r²SCAN+rVV10 single point of a molecule in our DFT code, with a search for lower electronic states (5 atoms): 21 s on 8 vCPUs (AMD EPYC).", "r²SCAN+rVV10 search for saddles and their ends in our DFT code, with the learned potential PET-MAD choosing the steps (149 atoms): 1,016 s on 16 vCPUs (AMD EPYC).", "rev-vdW-DF2 single point of a molecule in our DFT code, with a search for lower electronic states (5 atoms): 11 s on 8 vCPUs (AMD EPYC).", "RPBE single point of a molecule in our DFT code, with a search for lower electronic states (5 atoms): 7 s on 8 vCPUs (AMD EPYC).", "HSE06-D3(BJ) single point of a molecule in our DFT code, with a search for lower electronic states (5 atoms): 16 s on 8 vCPUs (AMD EPYC).", "rev-vdW-DF2 single point in our DFT code, with a search for lower electronic states (144 atoms): 54 s on 16 vCPUs (AMD EPYC).", "RPBE single point in our DFT code, with a search for lower electronic states (144 atoms): 43 s on 16 vCPUs (AMD EPYC).", "HSE06-D3(BJ) single point in our DFT code, with a search for lower electronic states (144 atoms): 22 s on one H200.", "rev-vdW-DF2 single points on 3 structures in our DFT code, with a search for lower electronic states (149 atoms): 950 s on 16 vCPUs (Intel Xeon).", "RPBE single points on 3 structures in our DFT code, with a search for lower electronic states (149 atoms): 236 s on 16 vCPUs (AMD EPYC).", "HSE06-D3(BJ) single points on 3 structures in our DFT code, with a search for lower electronic states (149 atoms): 5,971 s on 16 vCPUs (Intel Xeon).", "r²SCAN+rVV10 force constants by finite differences in our DFT code, 4 runs (144 to 149 atoms): 545 to 2,891 s each on 16 vCPUs (AMD EPYC, Intel Xeon).", "r²SCAN+rVV10 force constants by finite differences in our DFT code (5 atoms): 58 s on 8 vCPUs (AMD EPYC)."]}